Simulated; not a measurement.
{"material": "amorphous SiO₂/largely crystalline HfO₂ with an oxide layer of 75% Ta and 25% In", "family": "dipole layers between amorphous silica and largely crystalline hafnia", "design": {"dopant": "In", "codopant": "Ta", "share": 75}, "added_cations_1e14_per_cm2": {"In": 1.81, "Ta": 5.44}, "method": "Learned potentials made this structure. NEP89 quenched the two films, and PET-MAD relaxed them, and then, with every mass set to 25 u, melted the middle of the stack at 5000 K, held it at 3200 K for 4.5 ps, cooled it to 1400 K in 9 ps and then to 100 K, and relaxed it. r²SCAN at 500 eV (PAW, Γ point, dipole correction) then relaxed it for up to 12 steps, towards 0.12 eV/Å. Atoms tagged 0 stayed where the potentials put them, and those tagged 2 moved as one body. The undoped stacks' and crystalline oxides' values were calculated beforehand in the DFT code, with the same PAW files. A threshold shift is the vacuum step of a blank, which is the same stack with a layer of HfO₂, less this stack's.", "check_against_measurements": "This method missed its check: for six elements, differences between mean shifts were 0.32 V off, where 0.25 was allowed and predicting no change gives 0.44. That supports a large change's direction, and not its size. The other quantities are unchecked. No measured shift was compared for In.", "limits": "There is no silicon channel, gate metal or fixed charge, and the layer was put at the interface by hand. The potentials have no explicit long-range electrostatics. PET-MAD's energies favour large dipoles more than r²SCAN's do, so it probably exaggerates differences between layers. The slab's free faces can set its gap. The melt's height is fixed by an assumed volume for each oxide, which the added thickness mostly repeats.", "note": "This is one small glass. Its step scatters from glass to glass by 0.6 to 1.2 V, depending on the layer, so only the mean of many is a prediction. A state's shares are as the DFT code divides it among the atoms, and another division would give other shares.", "zero_of_the_shifts": "The blank only adds HfO₂ to HfO₂, which should shift nothing, yet its vacuum step lies 0.26 ± 0.05 V from that of the stack with no layer, for an unknown cause. So the zero of these shifts is unsure by about that much, and those from the blank were mostly more negative than the measured ones. This layer's mean shift is negative from the blank and positive from the stack with no layer, so the calculation doesn't show which way it moves a threshold.", "threshold_shift_of_all_cells_V": {"mean": -0.148, "standard_error": 0.063, "cells": 125, "mean_from_the_stack_with_no_layer": 0.108}, "r2SCAN": {"vacuum_step_hafnia_less_silica_eV": -1.609, "slab_gap_eV": 3.318, "highest_filled_state_shares": {"O": 0.95, "Si": 0.0, "Hf": 0.04, "Ta": 0.0, "In": 0.0}, "lowest_empty_state_shares": {"O": 0.46, "Si": 0.0, "Hf": 0.11, "Ta": 0.19, "In": 0.23}, "threshold_shift_V": 0.842, "largest_force_left_eV_per_angstrom": 1.902, "dopants": {"In": {"effective_coordination_number": 4.32, "oxygen_bond_angstrom": 2.082, "share_of_its_oxygens_on_Si": 0.0, "share_of_its_oxygens_on_Hf": 0.43}, "Ta": {"effective_coordination_number": 4.79, "oxygen_bond_angstrom": 1.918, "share_of_its_oxygens_on_Si": 0.19, "share_of_its_oxygens_on_Hf": 0.62}}, "Si_O_Si_bridges": 44, "oxygens_on_one_Si": 8, "O_O_bonds": 0}, "structure_from_the_learned_potentials": {"cell_angstrom": [10.5, 10.5, 30.0], "elements": "O Si Si O O Si Si O O Si O O O O O O Si Si O O O O O Si O O O O O Si O O Si Si Si O O O O O Si O Si O O Si O Si O O O O O O Si Si Si O Si O Si O O O O O Si Si Si O O O O O Hf O O O O O Hf O Hf O Hf O O O O Hf O O O O O Hf O Hf Hf O Hf O O Hf Hf O O O O Hf O O Hf O O Hf Hf O Hf Hf O Hf Hf O O O Hf O O O O Hf O Hf O O Hf Hf O O O O O O O O O Ta In Ta O O O O O O O O O O Ta O Ta Ta In O O O Ta O", "tags": "10001001011011011111001100001111101001110010110010011001110010110010011122221221212122121122222112222121121211221221121211111121211221122211111111111111111111111111111111", "positions_angstrom": [[0.921, 3.464, 10.772], [0.858, 0.258, 6.715], [0.683, 7.931, 6.367], [0.767, 7.976, 7.997], [5.248, 4.514, 12.316], [5.648, 7.048, 6.622], [1.409, 3.101, 6.78], [1.935, 8.156, 12.732], [6.904, 7.275, 5.569], [3.64, 1.12, 11.715], [9.089, 9.308, 16.636], [8.52, 2.298, 8.242], [3.749, 2.407, 12.674], [6.142, 2.369, 13.595], [2.857, 6.079, 8.087], [5.061, 0.306, 11.532], [2.692, 6.746, 12.335], [4.88, 3.341, 13.364], [7.868, 10.153, 11.451], [1.865, 9.059, 10.36], [10.346, 3.455, 6.522], [1.143, 9.414, 5.833], [10.239, 8.291, 14.529], [9.253, 9.331, 11.14], [4.306, 6.373, 5.966], [8.108, 4.556, 7.021], [7.948, 8.412, 7.654], [8.141, 2.042, 5.769], [10.478, 9.867, 12.091], [7.756, 2.66, 9.622], [9.449, 5.187, 11.595], [2.366, 6.341, 10.785], [5.388, 5.972, 11.641], [8.178, 8.204, 6.033], [6.466, 0.113, 10.728], [1.36, 10.481, 8.238], [1.685, 6.778, 5.839], [2.934, 1.632, 10.334], [6.247, 9.441, 9.626], [9.059, 7.742, 11.334], [8.206, 0.493, 6.323], [6.148, 6.028, 7.77], [10.02, 3.658, 11.561], [6.993, 0.261, 7.418], [2.081, 5.913, 13.546], [1.548, 9.492, 11.909], [1.627, 2.932, 8.367], [8.802, 3.104, 6.846], [9.877, 9.507, 9.646], [5.395, 8.51, 7.351], [6.852, 3.969, 9.272], [8.843, 2.818, 10.81], [4.838, 6.112, 10.105], [9.749, 0.4, 6.837], [2.838, 5.842, 6.493], [2.176, 2.991, 9.866], [8.439, 6.302, 10.967], [6.952, 6.337, 11.637], [6.639, 9.308, 8.086], [1.596, 1.596, 6.147], [9.49, 9.625, 15.112], [2.412, 4.269, 6.207], [2.543, 0.143, 12.397], [6.708, 1.535, 10.041], [9.667, 7.594, 5.844], [8.064, 9.692, 5.328], [3.336, 5.706, 9.619], [0.899, 9.18, 9.088], [7.376, 5.182, 8.338], [8.327, 6.052, 9.35], [10.357, 3.092, 13.043], [3.319, 4.118, 9.834], [4.569, 6.509, 22.86], [4.239, 8.258, 24.671], [3.09, 10.009, 24.246], [7.047, 4.759, 24.625], [3.124, 4.512, 20.45], [9.492, 8.262, 24.669], [7.09, 10.012, 22.666], [1.085, 8.126, 16.996], [0.426, 1.259, 23.139], [0.67, 4.761, 21.058], [5.683, 4.758, 23.147], [8.427, 8.338, 21.29], [3.093, 3.009, 24.243], [1.795, 4.764, 24.622], [3.89, 6.762, 19.566], [7.096, 6.503, 22.664], [5.614, 2.768, 19.036], [7.592, 10.007, 20.593], [4.566, 3.009, 22.852], [4.565, 10.012, 22.861], [9.817, 6.513, 22.856], [1.794, 1.259, 24.612], [9.491, 4.764, 24.672], [10.046, 1.013, 19.037], [6.614, 1.568, 16.441], [8.346, 6.509, 24.249], [5.681, 1.261, 23.15], [9.489, 1.255, 24.667], [8.344, 3.01, 24.254], [6.413, 7.256, 15.316], [1.841, 3.013, 22.659], [1.847, 2.971, 20.564], [4.642, 4.641, 19.099], [7.096, 3.01, 22.667], [0.741, 1.162, 21.016], [9.817, 3.013, 22.863], [9.171, 9.664, 19.249], [1.4, 7.327, 14.995], [9.81, 10.009, 22.85], [7.05, 8.259, 24.617], [9.884, 4.812, 19.371], [1.841, 10.006, 22.658], [1.845, 6.509, 22.659], [7.236, 3.102, 20.474], [7.608, 6.694, 20.657], [4.235, 1.264, 24.671], [2.053, 10.081, 20.56], [3.093, 6.508, 24.247], [5.91, 8.212, 20.977], [8.14, 2.94, 16.726], [2.016, 6.348, 20.43], [6.749, 7.231, 18.744], [8.179, 3.766, 18.621], [6.188, 10.042, 19.03], [0.432, 4.763, 23.144], [4.473, 8.501, 17.361], [1.798, 8.261, 24.616], [0.459, 2.984, 19.138], [1.288, 8.246, 20.823], [8.344, 10.008, 24.248], [7.047, 1.263, 24.626], [9.83, 8.074, 17.984], [3.847, 9.591, 19.843], [4.237, 4.755, 24.666], [0.43, 8.263, 23.141], [5.679, 8.26, 23.147], [1.781, 2.64, 15.386], [5.991, 1.215, 21.021], [5.929, 4.796, 20.763], [8.483, 1.426, 20.354], [1.274, 10.367, 18.704], [3.259, 1.51, 20.286], [5.328, 10.321, 14.546], [5.39, 5.522, 17.526], [2.85, 8.675, 15.21], [5.115, 8.184, 19.13], [2.575, 9.602, 17.169], [6.796, 0.953, 14.713], [1.005, 5.992, 18.84], [9.953, 3.673, 16.03], [8.474, 2.11, 14.754], [8.822, 6.616, 17.002], [8.09, 10.05, 14.375], [4.341, 6.943, 12.486], [3.306, 3.726, 17.771], [8.504, 4.709, 20.908], [7.288, 4.583, 15.868], [1.933, 5.611, 16.046], [7.005, 6.179, 16.688], [3.896, 0.692, 17.652], [10.382, 2.357, 14.792], [4.821, 0.976, 19.218], [4.876, 8.51, 15.219], [9.356, 1.48, 17.35], [0.032, 0.421, 14.955], [9.226, 6.719, 19.491], [2.841, 4.027, 16.005], [4.292, 3.956, 14.762]]}, "structure_after_r2SCAN": {"cell_angstrom": [10.5, 10.5, 30.0], "elements": "O Si Si O O Si Si O O Si O O O O O O Si Si O O O O O Si O O O O O Si O O Si Si Si O O O O O Si O Si O O Si O Si O O O O O O Si Si Si O Si O Si O O O O O Si Si Si O O O O O Hf O O O O O Hf O Hf O Hf O O O O Hf O O O O O Hf O Hf Hf O Hf O O Hf Hf O O O O Hf O O Hf O O Hf Hf O Hf Hf O Hf Hf O O O Hf O O O O Hf O Hf O O Hf Hf O O O O O O O O O Ta In Ta O O O O O O O O O O Ta O Ta Ta In O O O Ta O", "tags": "10001001011011011111001100001111101001110010110010011001110010110010011122221221212122121122222112222121121211221221121211111121211221122211111111111111111111111111111111", "positions_angstrom": [[0.956, 3.463, 10.782], [0.858, 0.258, 6.715], [0.683, 7.931, 6.367], [0.767, 7.976, 7.997], [5.395, 4.357, 12.158], [5.648, 7.048, 6.622], [1.409, 3.101, 6.78], [2.033, 8.046, 12.709], [6.904, 7.275, 5.569], [3.642, 1.025, 11.646], [9.81, 9.382, 16.861], [8.52, 2.298, 8.242], [3.872, 2.293, 12.591], [6.388, 2.135, 13.223], [2.857, 6.079, 8.087], [5.035, 0.205, 11.399], [2.697, 6.6, 12.28], [5.116, 3.14, 13.185], [7.902, 10.172, 11.555], [1.871, 9.003, 10.351], [10.346, 3.455, 6.522], [1.143, 9.414, 5.833], [10.512, 8.312, 14.623], [9.281, 9.326, 11.182], [4.306, 6.373, 5.966], [8.108, 4.556, 7.021], [7.948, 8.412, 7.654], [8.141, 2.042, 5.769], [10.525, 9.766, 12.152], [7.784, 2.677, 9.637], [9.496, 5.223, 11.577], [2.36, 6.27, 10.727], [5.424, 5.854, 11.584], [8.178, 8.204, 6.033], [6.517, 0.1, 10.747], [1.36, 10.481, 8.238], [1.685, 6.778, 5.839], [2.885, 1.567, 10.303], [6.38, 9.415, 9.647], [9.039, 7.746, 11.314], [8.206, 0.493, 6.323], [6.148, 6.028, 7.77], [10.062, 3.696, 11.576], [6.993, 0.261, 7.418], [2.016, 5.755, 13.446], [1.59, 9.393, 11.917], [1.627, 2.932, 8.367], [8.802, 3.104, 6.846], [9.897, 9.55, 9.687], [5.395, 8.51, 7.351], [6.852, 3.969, 9.272], [8.886, 2.861, 10.808], [4.852, 6.08, 10.068], [9.749, 0.4, 6.837], [2.838, 5.842, 6.493], [2.186, 2.964, 9.859], [8.453, 6.3, 10.95], [6.964, 6.317, 11.612], [6.639, 9.308, 8.086], [1.596, 1.596, 6.147], [9.869, 9.652, 15.284], [2.412, 4.269, 6.207], [2.572, 0.063, 12.391], [6.771, 1.521, 10.067], [9.667, 7.594, 5.844], [8.064, 9.692, 5.328], [3.36, 5.651, 9.584], [0.899, 9.18, 9.088], [7.376, 5.182, 8.338], [8.34, 6.045, 9.336], [10.402, 3.183, 13.077], [3.359, 4.063, 9.805], [4.582, 5.937, 22.758], [4.252, 7.686, 24.569], [3.104, 9.437, 24.143], [7.061, 4.187, 24.523], [3.147, 3.971, 20.352], [9.505, 7.69, 24.566], [7.104, 9.44, 22.563], [1.195, 7.587, 16.963], [0.44, 0.687, 23.037], [0.683, 4.19, 20.933], [5.697, 4.186, 23.044], [8.376, 7.716, 21.12], [3.107, 2.436, 24.141], [1.809, 4.192, 24.519], [3.808, 6.254, 19.403], [7.11, 5.931, 22.561], [5.608, 2.271, 18.986], [7.632, 9.454, 20.518], [4.58, 2.437, 22.75], [4.578, 9.44, 22.758], [9.831, 5.94, 22.753], [1.807, 0.687, 24.509], [9.504, 4.192, 24.57], [9.991, 0.411, 18.696], [6.568, 1.474, 16.08], [8.36, 5.937, 24.146], [5.695, 0.689, 23.048], [9.502, 0.683, 24.565], [8.358, 2.438, 24.151], [6.181, 6.851, 15.098], [1.854, 2.441, 22.557], [1.832, 2.418, 20.44], [4.655, 4.212, 18.986], [7.11, 2.438, 22.565], [0.729, 0.612, 20.916], [9.83, 2.441, 22.761], [9.2, 9.076, 19.197], [1.607, 7.172, 14.939], [9.824, 9.437, 22.748], [7.063, 7.687, 24.515], [9.88, 4.229, 19.251], [1.854, 9.434, 22.556], [1.859, 5.937, 22.556], [7.271, 2.538, 20.385], [7.573, 6.044, 20.522], [4.249, 0.692, 24.569], [2.017, 9.551, 20.483], [3.106, 5.936, 24.144], [5.868, 7.611, 20.868], [8.143, 2.7, 16.609], [1.989, 5.788, 20.316], [6.527, 6.419, 18.637], [8.083, 3.348, 18.572], [6.2, 9.482, 18.987], [0.445, 4.191, 23.042], [4.636, 8.038, 17.237], [1.811, 7.689, 24.513], [0.423, 2.386, 19.013], [1.246, 7.694, 20.722], [8.358, 9.436, 24.145], [7.06, 0.691, 24.524], [9.871, 7.604, 17.919], [3.796, 9.042, 19.708], [4.251, 4.183, 24.564], [0.444, 7.691, 23.038], [5.692, 7.688, 23.045], [1.998, 2.915, 15.2], [6.04, 0.668, 20.932], [5.98, 4.285, 20.691], [8.518, 0.863, 20.194], [1.365, 9.906, 18.646], [3.281, 0.955, 20.236], [5.69, 10.069, 14.185], [5.2, 4.901, 17.152], [2.984, 8.583, 15.173], [5.083, 7.688, 19.065], [2.647, 9.146, 17.183], [7.078, 0.815, 14.471], [0.942, 5.502, 18.739], [10.082, 3.382, 16.296], [8.683, 2.048, 14.655], [8.487, 6.908, 16.842], [8.405, 9.94, 14.653], [4.342, 6.744, 12.467], [3.326, 3.331, 17.767], [8.562, 4.142, 20.84], [7.49, 4.5, 15.87], [2.598, 5.618, 15.968], [6.835, 5.98, 16.566], [4.027, 0.216, 17.562], [10.642, 2.402, 14.818], [4.841, 0.491, 19.18], [5.02, 8.452, 15.098], [8.943, 1.106, 17.345], [0.338, 0.494, 15.007], [9.103, 6.111, 19.204], [3.338, 3.974, 16.006], [4.674, 3.69, 14.626]]}, "run_times": ["melt and quench of 2 cells with the learned potential PET-MAD, 64 runs (170 atoms): 2,376 to 5,275 s each on 4 vCPUs (AMD EPYC, Intel Xeon).", "r²SCAN relaxation, 128 runs (170 atoms): 103 to 959 s each on 16 vCPUs (AMD EPYC, Intel Xeon).", "HSE06 single point, 4 runs (170 atoms): 453 to 756 s each on 16 vCPUs (AMD EPYC, Intel Xeon)."]}